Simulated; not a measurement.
{"molecule": "InMe(AsH3)", "what": "The cross section and rate for the ionisation of (arsine)(methyl)indium by electrons, with its polarisability, in the gas", "formula": "CH6AsIn", "ligands": {"Me": "methyl", "AsH3": "arsine"}, "about": "Each species is calculated as one molecule in vacuum, in its lowest form found. Molecules are chosen to fill series, and some have never been made.", "series": ["The ions of MMe(AsH3), in the gas", "The ions of In(AsH3)X, in the gas", "The ions of InMeL (L neutral), in the gas", "The ions of InMeₙ(AsH3), in the gas"], "method": {"structure": "The lowest form found of the neutral, a singlet, from starts that the learned potential OrbMol-v2 proposed. It was relaxed in ωB97X-D3(BJ), in PySCF.", "cross_section": "The binary-encounter-Bethe (BEB) model of Kim and Rudd (Phys. Rev. A 50, 3954), a formula with no fitted constant, on the binding and kinetic energies of Hartree–Fock orbitals from PySCF 2.15.1. Those are in def2-TZVP. The level with the largest share (97%) of the orbital that ωB97X-D3(BJ)'s ion lacks is moved to ωB97M-V's vertical ionisation energy, as is any that lies above that, and the others keep Hartree–Fock's energies, which are often too deep. The rates depend strongly on those levels, so they're rougher than the peak. It's the total over all the ions that a collision gives, but leaves out excitation followed by autoionisation. Orbitals of like energies are listed together. Atoms beyond Ne have that basis uncontracted, and SBKJC core potentials, after Huo and Kim (Chem. Phys. Lett. 319, 576). Ionisation from those cores is left out.", "on_G₀W₀'s_levels": "The same sum, on ωB97X-D3(BJ)'s orbitals in that basis, with their binding energies from PySCF's G₀W₀ (density-fitted, by analytic continuation), and with no level moved. Each estimates a band of the photoelectron spectrum, without spin–orbit coupling, though beyond about 20 eV a real band often breaks up into satellites. Levels that DFT puts deeper than 40 eV only keep DFT's energies, and are marked so. A level's make-up is Löwdin's, in the free atoms' orbitals.", "dipole_and_polarisability": "ωB97M-V without its VV10 term, in PySCF, with all electrons in x2c-TZVPPall and diffuse functions. The polarisability is the electronic part alone, from the dipole in small static fields."}, "checks_against_measurements": ["On 13 measured peak cross sections of main-group molecules (etchants, CO2 and halides of Si, Ga, Ge and Sn), BEB on Hartree–Fock's levels is off by a mean of 1.54 Å² (20.6%), and it misses the limits that were set beforehand (20% in values, 50% in their differences, and 85% of those with the right sign). Its mean signed error is -9.8%, and its largest is 3.71 Å². Its differences between related molecules are 38% off, and 10 of the 11 that are clearly not zero have the right sign. On those 13, BEB on G₀W₀'s levels is off by 22.7%, and misses the limits too. On 7 more (alcohols, oxides of nitrogen and C2H2), which are too few to judge, the two are off by 12.5% and 20.6%, or 16.1% and 19.5% with a rough value for SiMe4.", "The rates, and the cross sections away from the peak, aren't checked.", "On 240 measured photoelectron bands up to 20 eV, of 50 small closed-shell molecules with no metal (matched in order), G₀W₀ is off by a mean of 0.24 eV (1.6%) and at most 1.0 eV, which passes the limit of 3% that was set beforehand. On 58 measured first bands of closed shells, many with heavy atoms, G₀W₀ is off by a mean of 0.15 eV (1.3%) and at most 0.5 eV, which passes the limit of 3% that was set beforehand. Radicals' aren't checked.", "On 16 measured polarisabilities (of hydrides, halides, three metallocenes and OsO4), ωB97M-V is off by a mean of 0.31 Å³ (3.6%), which passes the limit of 6% that was set beforehand, as do its trends. It had no case like this one, so this counts as unchecked."], "vertical_ionisation_energy_eV": {"ωB97M-V": 7.21, "PBE0-D3(BJ)": 7.07, "r²SCAN-D4": 7.04, "B2GP-PLYP-D3(BJ)": 7.15, "CCSD(T)": 7.24}, "Hartree–Fock_orbitals_[binding_eV,kinetic_eV,electrons]": [[7.0, 20.7, 2, "moved to the ionisation energy"], [10.3, 18.7, 2], [12.5, 17.5, 2], [13.8, 20.2, 4], [14.3, 19.8, 4], [23.4, 12.7, 2], [24.1, 35.9, 2], [27.0, 121.2, 10], [96.4, 89.6, 6], [143.7, 59.8, 2], [304.1, 436.0, 2]], "BEB_cross_section_Å²": {"8 eV": 0.297, "10 eV": 1.05, "12 eV": 1.95, "15 eV": 3.64, "20 eV": 6.71, "30 eV": 10.3, "50 eV": 12.9, "70 eV": 13.0, "100 eV": 12.3, "200 eV": 9.45, "500 eV": 5.5, "1000 eV": 3.34}, "its_peak": {"eV": 62, "Å²": 13.1}, "BEB_rate_coefficient_for_Maxwellian_electrons_m³_per_s": {"kT = 2 eV": {"value": 1.2e-15, "with_the_methods'_highest_and_lowest_ionisation_energies": [1.2e-15, 1.3e-15]}, "kT = 3 eV": {"value": 6.1e-15, "with_the_methods'_highest_and_lowest_ionisation_energies": [6e-15, 6.5e-15]}, "kT = 5 eV": {"value": 2.8e-14, "with_the_methods'_highest_and_lowest_ionisation_energies": [2.8e-14, 2.9e-14]}, "kT = 10 eV": {"value": 1.1e-13, "with_the_methods'_highest_and_lowest_ionisation_energies": [1.1e-13, 1.2e-13]}}, "on_G₀W₀'s_levels": {"G₀W₀_levels_[binding_eV,kinetic_eV,electrons,make-up]": [[7.2, 23.9, 2, "33% C 2p, 32% In 5s"], [10.1, 18.4, 2, "48% As 4p"], [12.1, 17.9, 2, "44% In 5s, 26% C 2p"], [12.9, 23.4, 2, "44% H 1s, 41% C 2p"], [13.0, 24.3, 2, "47% C 2p, 42% H 1s"], [13.6, 16.8, 4, "48% H 1s, 36% As 4p"], [20.8, 40.2, 2, "41% C 2s, 38% H 1s"], [21.1, 13.3, 2, "55% As 4s, 34% H 1s"], [23.6, 119.0, 10, "97% In 4d"], [84.2, 89.9, 6, "100% In 4p", "DFT's"], [127.3, 60.5, 2, "100% In 4s", "DFT's"], [278.1, 435.5, 2, "99% C 1s", "DFT's"]], "BEB_cross_section_Å²": {"8 eV": 0.264, "10 eV": 0.955, "12 eV": 1.88, "15 eV": 3.9, "20 eV": 7.14, "30 eV": 11.2, "50 eV": 13.9, "70 eV": 14.1, "100 eV": 13.3, "200 eV": 10.2, "500 eV": 5.94, "1000 eV": 3.61}, "its_peak": {"eV": 62, "Å²": 14.1}, "BEB_rate_coefficient_for_Maxwellian_electrons_m³_per_s": {"kT = 2 eV": 1.2e-15, "kT = 3 eV": 6.2e-15, "kT = 5 eV": 2.9e-14, "kT = 10 eV": 1.2e-13}, "agreement": "Its first level, at 7.23 eV, is within 1% of ωB97M-V's vertical ionisation energy without its spin–orbit shift. Its peak is 8% above that on Hartree–Fock's levels, and its rate at kT = 3 eV is 1% above theirs."}, "in_ωB97M-V": {"dipole_moment_D": 1.29, "mean_polarisability_Å³": 15.5}, "atoms_in_ωB97X-D3(BJ)_Å": "In 0.000 0.000 0.000; C -2.142 0.572 -0.395; H -2.342 1.629 -0.178; H -2.806 -0.021 0.245; H -2.441 0.386 -1.433; As 0.009 2.344 -2.281; H 0.898 3.183 -3.174; H -0.794 3.516 -1.769; H -0.974 1.997 -3.374", "run_times": ["ωB97X-D3(BJ) relaxations of a neutral species, with its vibrations, and its single points in four functionals and with spin–orbit coupling, and its ions at that structure, its Hartree–Fock orbitals and its dipole in small fields, in PySCF (9 atoms): 953 s on 4 vCPUs (AMD EPYC).", "ωB97X-D3(BJ) single points of a neutral and its cation, with the neutral's Hartree–Fock orbitals and G0W0 levels, in PySCF (9 atoms): 38 s on 4 vCPUs (AMD EPYC)."]}